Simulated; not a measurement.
{"material": "amorphous Nb₀.₈Ti₀.₂O₁.₄₆N₀.₆₃ on 4H-SiC", "family": "amorphous insulators on GaN and silicon carbide", "design": {"channel": "4H-SiC", "host": "Nb", "guest": "Ti", "share": 0.2, "nitrogen": 0.3}, "what": "one cell of amorphous Nb₀.₈Ti₀.₂O₁.₄₆N₀.₆₃", "formula": "Nb28Ti7N22O51", "method": "Quenched from the melt with the learned potential PET-MAD, which also gave the vibrations, and relaxed with its cell in r²SCAN (our DFT code). The gap with vibrations is from one snapshot, so its difference from the gap at rest is noisy. A gap is at Γ. It passes over one filled level for every 20 anions, and up to as many empty ones that are spread over fewer than ten atoms. The optical permittivity is from r²SCAN in VASP.", "check_against_measurements": {"summary": "Barriers for holes were compared with 18 photoemission values from three groups, mostly of simple oxides on GaN. A change of insulator within one group's values was 0.63 eV off, against 1.03 eV for predicting no change, but among the metal oxides alone it was hardly better than predicting no change. Barriers for electrons failed the same check (1.6 eV off, no better than no change), and oxynitrides, the interface's own dipole and the other properties are unchecked.", "properties": {"barrier for holes": {"bar": "missed, with an error in a change of 0.63 eV, where 0.5 was allowed and predicting no change gives 1.03", "least_change_taken_as_resolved": "0.65 eV"}}, "failed": {"barrier for electrons": "an error in a change of 1.63 eV, against a bar of 0.50 and 1.60 for predicting no change"}}, "known_limit": "Against 12 measured cases on GaN and SiC, ten of this method's conduction edges were within about 0.8 eV, as often high as low. MgO's was about 3 eV too low, and that of an oxide of Al and Ti 1.5 eV too high. So a change in the barrier for electrons between insulators was no better than predicting none.", "caveats": ["By our own rule, a cell is partly crystallised if its cations' strongest Bragg peak is over half a perfect crystal's. Glassy ones have 0.15 to 0.4 of it, and some lie between.", "The hybrid's gaps of these glasses can miss those of real films by about 2 eV either way. Silica's is 9.9 eV against a measured 8.9 (Afanas'ev and Stesmans, 2000), and MgO's barriers on GaN are 2.3 eV for holes and 0.1 for electrons, against a measured 1.2 and 2.8 (Supardan and colleagues, 2019)."], "quench_ps": 14.1, "partly_crystallised": false, "gap_ev": {"r2scan": 2.559, "hse06": 3.373, "dielectric_dependent_pbe0": 3.654, "dielectric_dependent_pbe0_with_vibrations": 3.544}, "cations": {"Nb": {"anions_around": 5.286, "median_bond_angstrom": 1.963}, "Ti": {"anions_around": 5.143, "median_bond_angstrom": 1.948}}, "largest_force_left_ev_angstrom": 0.035, "structure_from_learned_potential": {"lattice_angstrom": [[12.171, 0.0, 0.0], [0.0, 12.171, 0.0], [0.0, 0.0, 12.171]], "sites_fractional": [["N", 0.7544, 0.6137, 0.8293], ["O", 0.8483, 0.9875, 0.0756], ["O", 0.0924, 0.5339, 0.3878], ["O", 0.788, 0.2576, 0.6843], ["N", 0.1172, 0.3438, 0.0395], ["O", 0.9768, 0.6774, 0.9173], ["O", 0.3857, 0.6396, 0.5511], ["Ti", 0.2017, 0.6756, 0.9999], ["Nb", 0.3944, 0.8183, 0.9019], ["O", 0.1141, 0.3287, 0.793], ["Nb", 0.2019, 0.2104, 0.0535], ["O", 0.5692, 0.1775, 0.3381], ["N", 0.6289, 0.1665, 0.0918], ["Ti", 0.7415, 0.5292, 0.4328], ["Ti", 0.0334, 0.9728, 0.6046], ["O", 0.5943, 0.563, 0.4681], ["Nb", 0.9028, 0.5649, 0.835], ["O", 0.5432, 0.7425, 0.9025], ["N", 0.4076, 0.4311, 0.5883], ["O", 0.1098, 0.5859, 0.1433], ["Nb", 0.8114, 0.2995, 0.5374], ["Nb", 0.5255, 0.1298, 0.4814], ["Nb", 0.8356, 0.9899, 0.4735], ["O", 0.1957, 0.9321, 0.5983], ["N", 0.8301, 0.1627, 0.4545], ["N", 0.32, 0.8259, 0.4361], ["Nb", 0.7714, 0.9573, 0.7505], ["O", 0.841, 0.8586, 0.8594], ["O", 0.3005, 0.6311, 0.3122], ["N", 0.1844, 0.461, 0.5822], ["Nb", 0.2887, 0.5464, 0.6511], ["N", 0.2843, 0.2624, 0.9295], ["O", 0.4023, 0.2256, 0.4811], ["N", 0.6587, 0.9635, 0.2328], ["Ti", 0.9033, 0.1632, 0.3194], ["N", 0.1805, 0.7929, 0.8958], ["Nb", 0.0226, 0.4651, 0.0582], ["N", 0.7644, 0.8477, 0.4038], ["O", 0.4993, 0.9462, 0.8463], ["Nb", 0.9019, 0.7498, 0.3958], ["N", 0.9691, 0.5438, 0.6914], ["N", 0.2706, 0.2351, 0.1932], ["O", 0.8617, 0.0682, 0.8471], ["Ti", 0.6602, 0.1298, 0.2295], ["Nb", 0.4238, 0.0407, 0.7572], ["Nb", 0.2067, 0.3951, 0.89], ["Nb", 0.6406, 0.2333, 0.745], ["N", 0.8641, 0.9814, 0.6321], ["O", 0.2733, 0.063, 0.8041], ["O", 0.0634, 0.0963, 0.7003], ["Ti", 0.1938, 0.8146, 0.7285], ["N", 0.8796, 0.6097, 0.4656], ["Nb", 0.6388, 0.702, 0.79], ["Nb", 0.2961, 0.3244, 0.5475], ["O", 0.1477, 0.5377, 0.9483], ["O", 0.475, 0.9852, 0.4004], ["O", 0.9552, 0.8496, 0.4976], ["O", 0.7138, 0.4363, 0.5652], ["O", 0.8832, 0.206, 0.0339], ["O", 0.5343, 0.7657, 0.3637], ["O", 0.0469, 0.2018, 0.2812], ["O", 0.083, 0.1493, 0.9261], ["Nb", 0.1962, 0.195, 0.3172], ["Nb", 0.1428, 0.6302, 0.2888], ["O", 0.7105, 0.3942, 0.1099], ["O", 0.2481, 0.0653, 0.3954], ["O", 0.7415, 0.5528, 0.2811], ["O", 0.2123, 0.3134, 0.4137], ["O", 0.6818, 0.8293, 0.7114], ["O", 0.7797, 0.3823, 0.3831], ["O", 0.1746, 0.0542, 0.1061], ["Nb", 0.5587, 0.4853, 0.6051], ["Ti", 0.792, 0.4232, 0.2337], ["N", 0.4281, 0.0265, 0.5974], ["O", 0.6142, 0.2122, 0.5717], ["O", 0.3431, 0.8529, 0.7554], ["O", 0.6679, 0.0685, 0.7449], ["O", 0.0057, 0.0468, 0.485], ["O", 0.2512, 0.2319, 0.6585], ["O", 0.6889, 0.2689, 0.8888], ["Nb", 0.3153, 0.9674, 0.4964], ["O", 0.6668, 0.0144, 0.4804], ["N", 0.0422, 0.8543, 0.7268], ["Nb", 0.8157, 0.917, 0.2075], ["N", 0.9508, 0.3647, 0.5379], ["Nb", 0.0116, 0.5033, 0.5501], ["O", 0.2032, 0.6784, 0.6754], ["O", 0.7909, 0.2222, 0.2307], ["O", 0.5519, 0.607, 0.6986], ["O", 0.3002, 0.4845, 0.7945], ["O", 0.0552, 0.7451, 0.3321], ["Nb", 0.1613, 0.1699, 0.7837], ["Nb", 0.9947, 0.827, 0.8714], ["Nb", 0.1904, 0.9141, 0.0384], ["Nb", 0.734, 0.2603, 0.0367], ["O", 0.5868, 0.3762, 0.7173], ["Nb", 0.6132, 0.9021, 0.372], ["N", 0.037, 0.9407, 0.9733], ["O", 0.1845, 0.7837, 0.1194], ["O", 0.3451, 0.677, 0.9788], ["N", 0.9222, 0.4536, 0.943], ["O", 0.4885, 0.1781, 0.7716], ["O", 0.8684, 0.7754, 0.2304], ["Nb", 0.9408, 0.0742, 0.9691], ["O", 0.9323, 0.4391, 0.1849], ["Nb", 0.3983, 0.702, 0.4135], ["N", 0.8891, 0.0114, 0.306], ["N", 0.3434, 0.92, 0.0011]]}, "structure_after_r2scan": {"lattice_angstrom": [[11.355, -0.212, -0.086], [-0.212, 12.46, 0.366], [-0.086, 0.366, 12.089]], "sites_fractional": [["N", 0.8055, 0.6477, 0.8417], ["O", 0.8255, 0.9703, 0.0681], ["O", 0.0888, 0.5517, 0.3874], ["O", 0.7856, 0.2498, 0.6616], ["N", 0.1239, 0.3188, 0.0512], ["O", 0.0239, 0.6741, 0.9301], ["O", 0.4195, 0.6271, 0.5827], ["Ti", 0.1958, 0.6587, 0.0087], ["Nb", 0.3976, 0.8175, 0.9197], ["O", 0.1148, 0.3142, 0.8047], ["Nb", 0.2144, 0.1887, 0.0725], ["O", 0.5388, 0.1836, 0.3225], ["N", 0.6036, 0.1679, 0.0752], ["Ti", 0.7306, 0.5375, 0.4053], ["Ti", 0.0196, 0.9419, 0.6191], ["O", 0.5802, 0.5786, 0.4465], ["Nb", 0.9349, 0.5621, 0.8504], ["O", 0.5485, 0.7332, 0.894], ["N", 0.4077, 0.4264, 0.5847], ["O", 0.1106, 0.5718, 0.1507], ["Nb", 0.7995, 0.3102, 0.517], ["Nb", 0.5103, 0.1428, 0.4756], ["Nb", 0.8515, 0.0349, 0.4579], ["O", 0.1921, 0.917, 0.6114], ["N", 0.8597, 0.1956, 0.4269], ["N", 0.3351, 0.8075, 0.4688], ["Nb", 0.7407, 0.9663, 0.733], ["O", 0.782, 0.8485, 0.851], ["O", 0.3144, 0.638, 0.3229], ["N", 0.1786, 0.4713, 0.5813], ["Nb", 0.292, 0.5447, 0.6656], ["N", 0.2973, 0.2458, 0.9442], ["O", 0.3662, 0.2227, 0.459], ["N", 0.6424, 0.9742, 0.2342], ["Ti", 0.9133, 0.2008, 0.2792], ["N", 0.2134, 0.7987, 0.9065], ["Nb", 0.0338, 0.4395, 0.0794], ["N", 0.7851, 0.8865, 0.4037], ["O", 0.5154, 0.9501, 0.8643], ["Nb", 0.9148, 0.7656, 0.4067], ["N", 0.9758, 0.5409, 0.6994], ["N", 0.309, 0.2122, 0.2013], ["O", 0.8421, 0.052, 0.84], ["Ti", 0.6337, 0.1342, 0.2197], ["Nb", 0.442, 0.0388, 0.7591], ["Nb", 0.2158, 0.3725, 0.9039], ["Nb", 0.6302, 0.2487, 0.7347], ["N", 0.8494, 0.9833, 0.6206], ["O", 0.283, 0.061, 0.8085], ["O", 0.0609, 0.0739, 0.7022], ["Ti", 0.2043, 0.8117, 0.7428], ["N", 0.8676, 0.6209, 0.4546], ["Nb", 0.663, 0.7215, 0.7921], ["Nb", 0.2736, 0.342, 0.539], ["O", 0.1629, 0.515, 0.9621], ["O", 0.4604, 0.9871, 0.401], ["O", 0.9793, 0.816, 0.5344], ["O", 0.7099, 0.4523, 0.5493], ["O", 0.8755, 0.1816, 0.0366], ["O", 0.549, 0.7793, 0.3732], ["O", 0.077, 0.196, 0.2662], ["O", 0.0774, 0.1311, 0.9229], ["Nb", 0.2298, 0.1978, 0.3325], ["Nb", 0.1502, 0.6454, 0.2856], ["O", 0.6982, 0.3957, 0.084], ["O", 0.2347, 0.0485, 0.3969], ["O", 0.751, 0.552, 0.2521], ["O", 0.2018, 0.3357, 0.3953], ["O", 0.6528, 0.8401, 0.683], ["O", 0.7355, 0.385, 0.3683], ["O", 0.1702, 0.0344, 0.1003], ["Nb", 0.561, 0.5043, 0.5995], ["Ti", 0.7726, 0.4154, 0.2171], ["N", 0.422, 0.0372, 0.5944], ["O", 0.5974, 0.2423, 0.551], ["O", 0.3592, 0.8652, 0.7585], ["O", 0.6315, 0.0739, 0.7141], ["O", 0.0125, 0.0205, 0.4796], ["O", 0.23, 0.2373, 0.6486], ["O", 0.7013, 0.2585, 0.8737], ["Nb", 0.313, 0.9568, 0.4993], ["O", 0.6643, 0.0491, 0.4675], ["N", 0.0302, 0.8405, 0.7501], ["Nb", 0.811, 0.9316, 0.2183], ["N", 0.9417, 0.3861, 0.5271], ["Nb", 0.0036, 0.5203, 0.5498], ["O", 0.2198, 0.675, 0.7012], ["O", 0.7617, 0.2386, 0.2127], ["O", 0.6054, 0.6098, 0.7019], ["O", 0.3145, 0.4708, 0.8016], ["O", 0.0739, 0.7596, 0.3423], ["Nb", 0.1593, 0.1577, 0.7798], ["Nb", 0.9476, 0.8082, 0.8795], ["Nb", 0.1929, 0.8963, 0.0428], ["Nb", 0.7272, 0.2579, 0.03], ["O", 0.5933, 0.3904, 0.717], ["Nb", 0.6118, 0.9217, 0.3813], ["N", 0.0165, 0.9137, 0.9698], ["O", 0.1758, 0.7655, 0.1291], ["O", 0.3497, 0.6718, 0.0052], ["N", 0.9228, 0.4477, 0.9674], ["O", 0.4761, 0.1896, 0.7721], ["O", 0.8776, 0.7967, 0.2418], ["Nb", 0.9297, 0.0569, 0.9651], ["O", 0.9323, 0.3859, 0.2043], ["Nb", 0.4194, 0.6955, 0.4323], ["N", 0.8877, 0.0539, 0.2786], ["N", 0.3602, 0.9044, 0.0321]]}, "run_times": ["r²SCAN and HSE06 on the channel's crystal in our DFT code (8 atoms): 8 s on 16 vCPUs (Intel Xeon).", "melt, quench and vibrations of the glass with PET-MAD, 6 runs (108 atoms): 1,776 to 2,561 s each on 4 vCPUs (AMD EPYC).", "r²SCAN relaxation of the glass in our DFT code, 6 runs (108 atoms): 323 to 828 s each on 16 vCPUs (AMD EPYC, Intel Xeon).", "levels of the glass in our DFT code, once with HSE06 and twice with dielectric-dependent PBE0, 6 runs (108 atoms): 429 to 941 s each on 16 vCPUs (AMD EPYC, Intel Xeon).", "melt and quench of the insulator on the channel with PET-MAD, 10 runs (271 atoms): 695 to 1,587 s each on 16 vCPUs (AMD EPYC, Intel Xeon).", "r²SCAN relaxation of the stack in our DFT code, 10 runs (367 atoms): 182 to 690 s each on 16 vCPUs (AMD EPYC, Intel Xeon)."]}